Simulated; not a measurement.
{"formula": "Au8Al2Ge", "space_group": "C2/m", "property": "relaxed structure and formation energy", "method": {"name": "r²SCAN", "program": "dft", "known_error": "On alloys and other crystals with few anions or none in our tests, it missed measured formation enthalpies by 0.05 eV per atom and volumes by 1.5% on average. Its competing phases and elements may have used any of our builds. Put on one zero, their energies agreed within 0.13 meV per atom in nine of ten, but about one magnetic run in fifty ended in another state."}, "notes": ["The values with spin–orbit coupling rest on a further run, with no atom moved. All the others leave it out.", "The hull is built from a list of measured and predicted phases of these elements, in the same method. Most of those were relaxed by a learned potential and then loosely by DFT, which in a few left the potential's cell as it was.", "In our tests the cohesive energies of 22 transition metals missed by 0.4 eV per atom on average, and a compound carries its elements' errors in proportion.", "The states at the Fermi level are averaged over about 0.1 eV.", "A label such as Au1 counts that element's sites, in the structure's order.", "The formation energy is relative to fcc Au, fcc Al and diamond Ge.", "Our list of phases has no other structure of this formula, so none was compared."], "values": {"formation_energy_eV_per_atom": -0.123, "energy_above_hull_meV_per_atom": 70, "cohesive_energy_eV_per_atom": 3.62, "band_gap_eV": 0.0, "states_at_fermi_level_per_eV_per_atom": 0.25, "unenhanced_sommerfeld_coefficient_mJ_per_K2_per_mol_of_atoms": 0.6, "density_g_per_cm3": 14.86, "volume_Å3_per_atom": 17.3, "magnetic_order": "none", "formation_energy_with_spin_orbit_eV_per_atom": -0.131, "band_gap_with_spin_orbit_eV": 0.0, "states_at_fermi_level_with_spin_orbit_per_eV_per_atom": 0.25, "dimensions_of_bonding": 3, "is_polar": false, "nearest_neighbours_Å": {"Au–Al": 2.63, "Au–Ge": 2.7}, "neighbours": {"Au1": "3 Al (2 at 2.69 and 1 at 3.32 Å), 8 Au at 2.82 to 3.03 Å and 1 Ge at 3.14 Å", "Au2": "3 Al (1 at 2.69 and 2 at 2.78 Å), 1 Ge at 2.70 Å and 8 Au at 2.91 to 2.99 Å [distorted cuboctahedron]", "Au3": "3 Al (1 at 2.63 and 2 at 2.66 Å), 6 Au at 2.82 to 3.07 Å and 2 Ge at 3.39 Å", "Au4": "1 Al at 2.71 Å, 2 Ge at 2.74 Å and 8 Au at 2.95 to 3.13 Å", "Al": "10 Au (9 at 2.63 to 2.78 and 1 at 3.32 Å)", "Ge": "12 Au (6 at 2.70 to 2.74 and 6 at 3.14 to 3.39 Å) [distorted cuboctahedron]"}, "shortest_distances_of_other_pairs_Å": {"Al–Al": 3.56, "Ge–Ge": 4.0}, "lowest_mixture_of_other_formulas": [{"formula": "Au4Al", "space_group": "P2_13", "share_of_atoms": 0.909, "formation_energy_eV_per_atom": -0.212, "structure_is_from": "the Materials Project"}, {"formula": "Ge", "share_of_atoms": 0.091}], "energy_above_that_mixture_meV_per_atom": 70}, "structure": {"cell": {"a": 14.933, "b": 3.996, "c": 6.577, "beta": 104.16}, "sites": [["Au", "4i", 0.0989, 0, 0.4792], ["Au", "4i", 0.1733, 0, 0.9439], ["Au", "4i", 0.3275, 0, 0.7347], ["Au", "4i", 0.4658, 0, 0.2552], ["Al", "4i", 0.2937, 0, 0.3224], ["Ge", "2a", 0, 0, 0]], "relaxed_in": "r²SCAN", "before_relaxation": {"source": "a calculated one from the Alexandria database", "space_group": "C2/m", "cell": {"a": 15.893, "b": 3.966, "c": 6.498, "beta": 106.12}, "sites": [["Au", "4i", 0.0912, 0, 0.4551], ["Au", "4i", 0.1769, 0, 0.9299], ["Au", "4i", 0.3297, 0, 0.7447], ["Au", "4i", 0.4564, 0, 0.2532], ["Al", "4i", 0.2924, 0, 0.3318], ["Ge", "2a", 0, 0, 0]]}}, "notes_on_the_results": {"notes": ["DFT reaches this structure both by itself and after a learned potential has taken the relaxation's first steps. No distortion of lower symmetry was looked for, except any that an order of spins or orbitals brings, so the crystal may be unstable against one.", "No lower state came from starting with parallel spins."]}, "run_times": {"relaxation_and_ground_state": ["The learned potential PET-MAD, first guess at the structure, which DFT may not use (11 atoms): 12 s on 4 vCPUs (AMD EPYC).", "r²SCAN single point, 3 runs (11 atoms): from 18 s (200 k-points, light settings) to 23 s (60 k-points, spin-polarised) on 4 vCPUs (AMD EPYC), summing to 60 s.", "r²SCAN single point, 3 runs (11 atoms): from 9 s (200 k-points, spin-polarised, light settings) to 16 s (540 k-points) on 16 vCPUs (AMD EPYC), summing to 37 s.", "r²SCAN relaxation, 4 runs (11 atoms): from 7 s (100 k-points, 5 steps) to 33 s (540 k-points, 8 steps) on 16 vCPUs (AMD EPYC), summing to 80 s.", "r²SCAN single point with band energies (11 atoms, 240 k-points, bands at 333 k-points): 16 s on 16 vCPUs (AMD EPYC).", "r²SCAN single point with density of states (11 atoms, 135 k-points, 1,080-point k-mesh for the density of states): 10 s on 16 vCPUs (AMD EPYC).", "r²SCAN+SOC single point with density of states (11 atoms, 135 k-points, 1,080-point k-mesh for the density of states): 51 s on 16 vCPUs (AMD EPYC).", "Together these used 57 vCPU-minutes."]}}